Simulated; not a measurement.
{"formula": "ScHfV2O6", "space_group": "P1", "property": "refractive index and optical absorption", "method": {"name": "r²SCAN+U by independent particles, moved to HSE06's gap, without excitons, local fields, phonons or spin–orbit coupling", "program": "dft", "known_error": "We have no test on magnets, and in our tests on 54 other crystals with direct gaps over 1.2 eV, it missed the refractive index measured below the gap by 3% on average."}, "notes": ["HSE06 can hold up moments and open a false gap in a compound that is really a metal, as many with one d electron or a mixed valence are.", "The onsets share the error of HSE06's gap. In our tests on seven magnetic oxides of Ti or V, HSE06's gap was 0.9 to 2.2 eV wider than the measured one.", "The remaining notes are on the crystal's structure and ground state.", "In our tests on oxides, the gap in r²SCAN with a U missed measured ones by 0.5 eV on average, and was about as often too wide as too narrow.", "r²SCAN+U can choose the wrong magnetic order, or give one to a crystal that really has none.", "With a U, an order of the d orbitals can distort a crystal far more than it really does."], "caution": "Some of these results are doubtful; see the notes after them.", "structure": {"cell": {"a": 5.227, "b": 5.241, "c": 5.587, "alpha": 117.38, "beta": 90.04, "gamma": 119.63}, "sites": [["Sc", "1a", 0, 0, 0], ["Hf", "1a", 0.5024, 0.9967, 0.4991], ["V", "1a", 0.2998, 0.5909, 0.8895], ["V", "1a", 0.7986, 0.5872, 0.3863], ["O", "1a", 0.1001, 0.7773, 0.1758], ["O", "1a", 0.1998, 0.7716, 0.6842], ["O", "1a", 0.3936, 0.4885, 0.1779], ["O", "1a", 0.5789, 0.4778, 0.6863], ["O", "1a", 0.6911, 0.0812, 0.1833], ["O", "1a", 0.8993, 0.0932, 0.6825]], "relaxed_in": "r²SCAN+U (U = 1 eV on V)", "starting_structure": "a calculated one from the Alexandria database"}, "values": {"refractive_index_at_long_wavelengths": 2.33, "electronic_permittivity": 5.43, "refractive_index_at_589_nm": 1.81, "refractive_index_at_589_nm_by_polarisation": {"at 42° from c": 1.96, "at 43° from a": 2.0, "perpendicular to the ac plane": 2.14}, "birefringence_at_long_wavelengths": 0.299, "birefringence_at_589_nm": 0.175, "abbe_number": null, "onset_of_direct_absorption_at_1_per_μm_eV": 1.78, "onset_above_band_gap_eV": 0.07, "onset_of_direct_absorption_at_10_per_μm_eV": 1.78, "direct_absorption_at_589_nm_per_μm": 32, "efficiency_of_an_ideal_solar_cell_0.5_μm_thick_by_direct_absorption_percent": 17.4}, "ground_state": {"method": "r²SCAN+U", "program": "dft", "energy_above_hull_meV_per_atom": 36, "magnetic_order": "antiferromagnetic"}, "notes_on_the_results": {"notes": ["Every transition is moved up by 1.05 eV, which makes the least direct gap 1.78 eV, as in HSE06. The band gap in HSE06 is 1.71 eV, and without phonons nothing is absorbed between the two.", "The transition across r²SCAN+U's least direct gap is weak: its Kane energy 2|p|²/m is 0.04 eV, as a mean over polarisations. No transition at that point up to 3.0 eV higher has a mean Kane energy of 1 eV. But absorption is strong just above that gap, so the transition across the least direct gap doesn't describe the edge.", "The polarisations' onsets lie close together: their spread, from where one reaches 1 per μm to where all do, is 0.07 eV.", "Up to 9 eV, the mean ε₂, smoothed by 0.1 eV, has peaks of 5.5 at 1.9 eV, 2.2 at 4.4 eV and 2.3 at 5.2 eV.", "Light of 589 nm lies above the direct gap, so the index there is the real part of a complex one, which we haven't tested and which can change fast with the wavelength. The mean index doesn't rise from 656 nm to 486, where it is 2.68 and 2.05, so it has no Abbe number.", "The mean indices, the absorption, its onsets and the efficiency are from n and k averaged over the three principal polarisations, whose permittivities are the eigenvalues of the complex tensor. The electronic permittivity is the mean of those eigenvalues in the static limit, and so needn't be the mean index squared. At 589 nm the three polarisations have indices of 0.54, 2.14 and 2.77, and coefficients 4πk/λ of 29, 0.63 and 67 per μm. The principal polarisations aren't all linear here, so their indices differ from those of linear ones, which give the birefringence. Where the polarisations differ much, a real film or powder can be far from their mean, depending on its grains' size and orientation. Strong transitions at lower photon energies push at least one polarisation's ε₁ near or below zero there. Local fields and those transitions' lifetimes would move and weaken that resonance, so the values at this wavelength are only rough.", "Sunlight (AM1.5G) offers 22.3 mA/cm² above the band gap of 1.71 eV, of which a film 500 nm thick on a mirror, with no reflection at its front, absorbs 13.6 by direct transitions. With only the radiative loss of a perfect absorber with that gap, a film's efficiency would be 17.4%. That is as uncertain as the absorption near the edge.", "At photon energies where a polarisation has a negative ε₁ and an ε₂ under 0.05, it reflects light and hardly absorbs it, so its k counts as zero in the absorption, the onsets and the efficiency.", "The shift exceeds the gap that it corrects, so the strength of the absorption near the edge is uncertain. Where that absorption is strong, the index is uncertain too, even at long wavelengths. In a magnet one shift for all transitions is crude, and those within an ion's own shell, which colour many such crystals, are missing.", "The remaining notes are on the crystal's structure and ground state.", "The crystal's relaxation began in space group R3 with 10 atoms in the primitive cell, and didn't keep that symmetry.", "Against the structure on which the magnetic orders were first compared, the lowest one's relaxation strains the crystal by up to 1.0%."]}, "run_times": {"this_property": ["HSE06 single point with band energies (20 atoms, 32 k-points, bands at 2 k-points, spin-polarised): 74 s on 16 vCPUs (AMD EPYC).", "r²SCAN+U single point with independent-particle optics (20 atoms, 256 k-points, 192 bands, k·p interpolation between the k-points, spin-polarised): 3.8 min on 16 vCPUs (AMD EPYC).", "r²SCAN+U single point with independent-particle optics (20 atoms, 256 k-points, 1 k-point for the optics, 65 empty bands, spin-polarised): 2.7 min on 16 vCPUs (AMD EPYC).", "Together these used 2.1 vCPU-hours."]}}